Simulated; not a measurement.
{"formula": "Cu11Sb3", "space_group": "Amm2", "property": "Mössbauer parameters", "of": {"nucleus": "121Sb"}, "method": {"name": "r²SCAN", "program": "dft", "known_error": "In our tests its isomer shifts missed 16 measured ones by 0.5 mm/s on average, and its quadrupole couplings missed 83 measured ones of various elements, three of them Sb's, by 10% in the median."}, "notes": ["The parameters are for atoms at rest. Velocities are for the γ ray of 37.13 keV. The coupling is eQVzz, for the ground level's tabulated quadrupole moment Q of −543 mb (Stone, IAEA, INDC(NDS)-0833, 2021). A site's number counts its element's sites in the structure's order.", "The isomer shift is against InSb, from the density at the nucleus by a straight line that is fitted to the measured shifts of 16 sites. In our tests that line put InSb itself at +0.47 mm/s, and not at zero. How well it ranks similar crystals hasn't been tested.", "Spin–orbit coupling is left out, which can move the gradients at and beside Sb. In our tests it moved some heavy elements' by next to nothing, and Bi's in Bi₂Se₃ by over half."], "caution": "Some of these results are doubtful; see the notes after them.", "values": {"sites": {"Sb1": {"isomer_shift_mm_per_s": 0.49, "quadrupole_coupling_mm_per_s": -2.95, "Vzz_1e21_V_per_m2": 6.73, "asymmetry": 0.3, "Vzz_axis": "along c"}, "Sb2": {"isomer_shift_mm_per_s": 0.88, "quadrupole_coupling_mm_per_s": -3.04, "Vzz_1e21_V_per_m2": 6.93, "asymmetry": 0.67, "Vzz_axis": "towards a neighbouring Cu"}}, "mean_isomer_shift_mm_per_s": 0.75}, "structure": {"cell": {"a": 4.24, "b": 19.103, "c": 4.833}, "sites": [["Cu", "2a", 0, 0, 0], ["Cu", "4d", 0, 0.0738, 0.4439], ["Cu", "4d", 0, 0.2137, 0.4561], ["Cu", "4e", 0.5, 0.0729, 0.1441], ["Cu", "4e", 0.5, 0.1473, 0.594], ["Cu", "4e", 0.5, 0.2206, 0.1479], ["Sb", "2b", 0.5, 0, 0.6304], ["Sb", "4d", 0, 0.1467, 0.955]], "relaxed_in": "r²SCAN", "starting_structure": "a calculated one from the Materials Project"}, "ground_state": {"method": "r²SCAN", "program": "dft", "energy_above_hull_meV_per_atom": 86, "magnetic_order": "none"}, "notes_on_the_results": {"notes": ["At Sb1, a coarser mesh of k-points changes the quadrupole coupling by 0.19 mm/s.", "By Löwdin's projections, Sb1's valence shell holds 1.73 s and 4.03 p electrons, of which the p orbital along the axis of Vzz holds 1.30 electrons, and the two across it 1.36 each on average; Sb2's valence shell holds 1.71 s and 4.02 p electrons, of which the p orbital along the axis of Vzz holds 1.30 electrons, and the two across it 1.36 each on average. These counts move charge from anions to cations, so they compare only between sites with like neighbours, and to about 0.03 electron. In our tests an imbalance of under 0.2 electron followed the gradient poorly. In a few test crystals an s electron was worth about −19 mm/s of shift, and a p electron +1."]}, "run_times": {"this_property": ["r²SCAN single point with electric field gradients, 2 runs (14 atoms): 31 s (448 k-points) and 54 s (1,024 k-points) on 16 vCPUs (AMD EPYC).", "r²SCAN single point (14 atoms, 448 k-points): 37 s on 16 vCPUs (AMD EPYC).", "Together these used 33 vCPU-minutes."]}}